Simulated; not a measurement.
{"formula": "Y4TiIr5", "space_group": "P4/mmm", "property": "relaxed structure and formation energy", "method": {"name": "r²SCAN", "program": "our DFT code", "known_error": "On alloys and other crystals with few anions or none in our tests, it missed measured formation enthalpies by 0.05 eV per atom and volumes by 1.5% on average. Its competing phases and elements may have used any of our builds. Put on one zero, their energies agreed within 0.13 meV per atom in nine of ten, but about one magnetic run in fifty ended in another state."}, "notes": ["A learned potential took the relaxation's first steps, and DFT finished it. No distortion of lower symmetry was looked for, except any that an order of spins or orbitals brings, so the crystal may be unstable against one.", "The values with spin–orbit coupling rest on a further run, with no atom moved. All the others leave it out. In our tests on six compounds, our DFT code and VASP differed by 0.01 eV per atom on average in the coupling's effect on the formation energy.", "The hull is built from a list of measured and predicted phases of these elements, in the same method. Most of those were relaxed by a learned potential and then loosely by DFT, which in a few left the potential's cell as it was.", "In our tests the cohesive energies of 22 transition metals missed by 0.4 eV per atom on average, and a compound carries its elements' errors in proportion.", "The states at the Fermi level are averaged over about 0.1 eV.", "A label such as Y1 counts that element's sites, in the structure's order.", "The formation energy is relative to hcp Y (ferromagnetic in r²SCAN, unlike the real metal; the moments lower that metal by about 40 meV per Y atom), ω-Ti (lower in r²SCAN than its usual form) and fcc Ir.", "Our list of phases has no other structure of this formula, so none was compared."], "values": {"formation_energy_eV_per_atom": -0.843, "energy_above_hull_meV_per_atom": 90, "cohesive_energy_eV_per_atom": 6.52, "band_gap_eV": 0.0, "states_at_fermi_level_per_eV_per_atom": 0.36, "unenhanced_sommerfeld_coefficient_mJ_per_K2_per_mol_of_atoms": 0.85, "density_g_per_cm3": 12.03, "volume_Å3_per_atom": 18.84, "magnetic_order": "none", "formation_energy_with_spin_orbit_eV_per_atom": -0.823, "band_gap_with_spin_orbit_eV": 0.0, "states_at_fermi_level_with_spin_orbit_per_eV_per_atom": 0.39, "dimensions_of_bonding": 3, "is_polar": false, "nearest_neighbours_Å": {"Ti–Ir": 2.71, "Y–Ir": 2.92}, "neighbours": {"Y1": "8 Ir (4 at 2.92 and 4 at 3.05 Å), 5 Y (4 at 3.25 and 1 at 3.64 Å) and 1 Ti at 3.44 Å", "Y2": "8 Ir (4 at 2.94 and 4 at 2.95 Å) and 6 Y (4 at 3.25, 1 at 3.64 and 1 at 3.65 Å)", "Ti": "8 Ir at 2.71 Å, 4 Ti at 3.25 Å and 2 Y at 3.44 Å", "Ir1": "8 Y at 2.94 Å and 4 Ir at 3.25 Å", "Ir2": "4 Ti at 2.71 Å, 5 Ir (1 at 2.86 and 4 at 3.25 Å) and 4 Y at 3.05 Å", "Ir3": "8 Y (4 at 2.92 and 4 at 2.95 Å) and 4 Ir at 3.25 Å"}, "lowest_mixture_of_other_formulas": [{"formula": "Y2TiIr3", "space_group": "P6_3/mmc", "share_of_atoms": 0.6, "formation_energy_eV_per_atom": -0.98, "structure_is_by_analogy": true}, {"formula": "Y4Ir3", "space_group": "R-3m", "share_of_atoms": 0.28, "formation_energy_eV_per_atom": -0.859, "structure_is_from": "Alexandria"}, {"formula": "YIr2", "space_group": "Fd-3m", "share_of_atoms": 0.12, "formation_energy_eV_per_atom": -0.872, "structure_is_from": "the Materials Project"}], "energy_above_that_mixture_meV_per_atom": 90}, "structure": {"cell": {"a": 3.253, "c": 17.808}, "sites": [["Y", "2g", 0, 0, 0.193], ["Y", "2g", 0, 0, 0.3976], ["Ti", "1a", 0, 0, 0], ["Ir", "1d", 0.5, 0.5, 0.5], ["Ir", "2h", 0.5, 0.5, 0.0803], ["Ir", "2h", 0.5, 0.5, 0.2936]], "relaxed_in": "r²SCAN", "before_relaxation": {"source": "a guess, made by putting other elements into a known structure and scaling its cell", "space_group": "P4/mmm", "cell": {"a": 3.304, "c": 17.48}, "sites": [["Y", "2g", 0, 0, 0.1947], ["Y", "2g", 0, 0, 0.3981], ["Ti", "1a", 0, 0, 0], ["Ir", "1d", 0.5, 0.5, 0.5], ["Ir", "2h", 0.5, 0.5, 0.0861], ["Ir", "2h", 0.5, 0.5, 0.2947]]}}, "notes_on_the_results": {"notes": ["No lower state came from starting with parallel or opposed spins."]}, "run_times": {"relaxation_and_ground_state": ["The learned potential PET-MAD, first guess at the structure, which DFT may not use (10 atoms): 18 s on 4 vCPUs (Intel Xeon).", "Our DFT code, r²SCAN single point, 10 runs: from 10 s (10 atoms, 162 k-points, light settings) to 35 s (20 atoms, 81 k-points, spin-polarised, light settings) on 4 vCPUs (AMD EPYC), summing to 3.3 min.", "Our DFT code, r²SCAN single point, 3 runs (20 atoms, spin-polarised, light settings): from 14 s to 16 s (both of those: 98 k-points) on 16 vCPUs (AMD EPYC), summing to 46 s.", "Our DFT code, r²SCAN relaxation (10 atoms, 256 k-points, 5 steps): 9 s on 16 vCPUs (AMD EPYC).", "Our DFT code, r²SCAN single point with band energies (10 atoms, 288 k-points, bands at 141 k-points): 11 s on 16 vCPUs (AMD EPYC).", "Our DFT code, r²SCAN single point with density of states (10 atoms, 98 k-points, 784-point k-mesh for the density of states): 19 s on 4 vCPUs (AMD EPYC).", "Our DFT code, r²SCAN+SOC single point with density of states (10 atoms, 98 k-points, 784-point k-mesh for the density of states): 19 s on 16 vCPUs (AMD EPYC).", "Together these used 38 vCPU-minutes."]}}